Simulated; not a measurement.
{"formula": "Mg2In2Se5", "space_group": "P-3m1", "property": "point defect", "of": {"defect": "Mg on In's site"}, "method": {"name": "r²SCAN+rVV10 supercell at one k-point, searched from several starting structures in PBEsol, corrected for its size, and set against HSE06's band edges", "program": "VASP 6.6.1, with our DFT code for the band edges and the permittivity, and pydefect 0.10.1 for the correction", "known_error": "This sort of defect wasn't checked systematically, but donors' levels deeper than 0.1 eV were 0.4 eV from measured ones on average, and anion vacancies' 0.6 eV, and localised holes were up to 0.8 eV too deep; formation energies were 0.5 eV off for Schottky and Frenkel pairs, nearly all in halides, and a like calculation of neutral oxygen vacancies was 0.8 eV off."}, "notes": ["Charges from +1 to −1 were calculated, in a supercell of 63 atoms whose images lie 10.6 Å apart. There, at one mean-value k-point, away from Γ, VASP relaxed nine defect structures with PBEsol, and then, with r²SCAN+rVV10, the best at each charge that the defect held. A relaxation stops, often at its first step in the second functional, once it is predicted to gain under 4 meV more in the first or 8 meV in the second, and that gain is counted. One that runs out of steps may have up to 50 meV left. The size correction (after Kumagai and Oba) uses a static permittivity of 9.0 to 13.5 by axis."], "caution": "Some of these results are doubtful; see the notes after them.", "values": {"host_band_gap_eV": 1.45, "stable_charges": [1, 0, -1], "transition_levels": [{"charges": "+1/0", "above_valence_band_eV": null, "below_conduction_band_eV": null}, {"charges": "0/-1", "above_valence_band_eV": 0.47, "below_conduction_band_eV": 0.98, "kind": "hole localised at the defect"}], "formation_energy_with_fermi_level_at_valence_band_top_eV": {"+1": 0.57, "0": 0.6, "-1": 1.06}, "formation_energy_with_fermi_level_in_mid_gap_eV": 0.34, "growth_for_these_energies": {"favours_the_defect": "most", "chemical_potentials_from_elements_at_0_K_eV": {"Mg": -2.88, "In": -1.64}, "in_equilibrium_with": ["the phases into which the crystal would decompose, in its place", "solid MgSe from the Materials Project", "solid MgIn₂Se₄ from the Materials Project", "solid MgSe₂ from the Materials Project"]}, "opposite_growth": {"chemical_potentials_from_elements_at_0_K_eV": {"Mg": -2.08, "In": -0.45}, "in_equilibrium_with": ["the phases into which the crystal would decompose, in its place", "solid MgSe from the Materials Project", "solid InSe from the Materials Project"], "adds_to_formation_energy_eV": 0.4}, "unpaired_electrons": {"+1": 0, "0": 1, "-1": 0}}, "structure": {"cell": {"a": 4.021, "c": 16.431}, "sites": [["Mg", "2d", "1/3", "2/3", 0.0957], ["In", "2d", "1/3", "2/3", 0.6714], ["Se", "1a", 0, 0, 0], ["Se", "2d", "1/3", "2/3", 0.404], ["Se", "2d", "1/3", "2/3", 0.8233]], "relaxed_in": "r²SCAN+rVV10", "starting_structure": "a calculated one, made by putting other elements into a structure from the Materials Project or the Crystallography Open Database and relaxing it with the learned potential PET-OMat"}, "ground_state": {"method": "r²SCAN+rVV10", "program": "our DFT code", "energy_above_hull_meV_per_atom": 11, "magnetic_order": "none"}, "notes_on_the_results": {"notes": ["Aligned by the mean electrostatic potential, HSE06's valence-band top lies 0.27 eV below r²SCAN+rVV10's, and its conduction-band bottom 0.13 eV above r²SCAN+rVV10's, whose gap is 1.05 eV with the supercell's settings. Unless it is said below, a deep level stays put while those edges move, so its depth changes by that edge's shift.", "The level (+1/0) isn't settled, since if the localised hole comes out too deep, it comes out too near the valence band. The crossing (+1/−1) doesn't depend on that, and lies 0.25 eV above the valence-band top. At the level (0/−1) the hole is localised on a single Se (one with 4 Mg neighbours). Its energy is taken from the orbital that it empties, in the distorted cell with that orbital filled, since r²SCAN would spread it out, and moves with the valence-band top from r²SCAN to HSE06. In our tests holes that spread this far over their neighbours came out 0.2 to 0.3 eV too deep in a cell of the usual size.", "At a charge of −1, it has 4 Se at 2.46 to 2.59 Å, where In had 4 Se at 2.50 to 2.63 Å. At a charge of +1, it has 4 Se at 2.55 to 2.60 Å, where In had 4 Se at 2.50 to 2.63 Å, and lies 0.4 Å off the site, and 2 Se atoms have moved 0.9 Å off their sites, and two Se have formed a bond of 2.43 Å. At a charge of 0 the defect has the localised hole. 47% of its orbital is on one Se, with 22% in all on two more Se nearby. The first Se's 4 bonds to Mg, of 2.46 to 2.62 Å, lengthen by between 0.05 and 0.25 Å.", "These energies put the crystal 11 meV per atom above its competing phases of other formulas, which is within the functional's error, so it is taken as level with them, which narrows the chemical potentials' range or fixes them.", "The following capture's numbers are only for information, and aren't settled, since the carrier is loosely trapped, and in GaN such a one's emission came out 0.8 eV too low. At a charge of 0 the defect can capture an electron from the conduction-band bottom, which frees 0.98 eV. The atoms then move, by 2.9 amu^½ Å in mass-weighted distance, and give 0.53 eV to phonons, so the emission peaks at 0.45 eV. Of that relaxation, 0.19 eV is the correction for the cell's size, mostly for the ions' polarisation beyond it. The motion and its forces are only those within the cell. By the forces that set off that motion, the phonons' mean energy is 28 meV, and so the Huang–Rhys factor is 19. That makes the band 0.28 eV wide at half its height in the cold, and 0.41 eV at 300 K. The two states' parabolas cross 0.10 eV up, which is the classical barrier to capture without light. Any error in HSE06's gap passes into these energies.", "These numbers aren't settled, and are only for information. Counted from the valence-band top, the runs put the level (+1/0) at 0.03 eV.", "With the Fermi level less than 0.38 eV below the conduction-band bottom its energy is below zero, so it would form until it had pushed the Fermi level back.", "The charge 0 is stable by only 0.22 eV, which is within this method's error, so it may not be stable at all. This Mg has no valence electron left to give once the defect's charge is −1, so at +1 the further holes are on the host's atoms. Only the nearest neighbours are listed, so longer bonds may be left out.", "The remaining notes are on the crystal's structure and ground state.", "At its size, the gap in r²SCAN+rVV10 is typically 20 to 40% too narrow, by our tests, and can be under half the real one."]}, "run_times": {"this_property": ["Our DFT code, r²SCAN single point, 2 runs (9 atoms): 5 s (72 k-points) and 7 s (225 k-points) on 4 vCPUs.", "Our DFT code, r²SCAN single point with band energies, 2 runs (9 atoms, 72 k-points): 6 s (bands at 4 k-points) and 10 s (bands at 59 k-points) on 4 vCPUs.", "Our DFT code, HSE06 single point (9 atoms, 98 k-points): 62 s on 16 vCPUs (Intel Xeon).", "Our DFT code, r²SCAN single point with band energies (9 atoms, 98 k-points, bands at 4 k-points): 7 s on 4 vCPUs (Intel Xeon 6975P-C).", "Our DFT code, r²SCAN DFPT Γ-point phonons, permittivity and Born charges with their ground state (9 atoms, 144 k-points, 288-point k-mesh for the density and further k-points of its own for the field's response): 3.3 min on 4 vCPUs (AMD EPYC 9R45).", "pydefect, finite-size charge corrections, 12 runs: 2 to 4 s each on 4 vCPUs, summing to 29 s.", "Its runs, timed or not, include those on the perfect crystal, and any on an element, but not those behind its hull of competing phases."]}}